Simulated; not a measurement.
{"formula": "Y6C2N", "space_group": "C2/m", "property": "one free layer's structure and bands, and the energy to peel it off the crystal", "method": {"name": "r²SCAN+rVV10", "program": "dft", "known_error": "Layers with moments or a Hubbard U are all but untested against measurement, and in our tests of r²SCAN+rVV10 on others its exfoliation energies lay within the wide scatter of measurements for three crystals and 35% under the one measurement for a fourth, and of gapless layers only graphene has been compared, whose work function it put 0.3 eV too low."}, "notes": ["The layer's values leave out spin–orbit coupling.", "The free layer keeps the order of spins that it has within the crystal, and no other was tried.", "r²SCAN can give a metal moments that the real one lacks, so the layer's may be false, and so may the bands that it has with them.", "The layer was relaxed with about 14 Å of vacuum between its images, keeping its symmetry, and wasn't tested for distortions or unstable vibrations. Its cell is converged to about 0.3% by its stress, with any steps made between relaxations in fixed cells.", "The space group and the ground state are the bulk crystal's, as are the sizes of the errors in the later notes, though their warnings about the method hold for the layer too."], "caution": "Some of these results are doubtful; see the notes after them.", "values": {"exfoliation_energy_meV_per_Å2": 120.7, "exfoliation_energy_meV_per_atom": 442, "layer_band_gap_eV": 0.0, "layer_states_at_fermi_level_per_eV_per_atom": 0.49, "layer_work_function_eV": 3.82, "layer_magnetic_order": "ferromagnetic", "layer_net_moment_μB_per_formula_unit": 2.43, "layer_thickness_between_outermost_nuclei_Å": 2.75, "layer_strain_when_freed_percent": {"least": -1.0, "greatest": -0.8}, "layer_spacing_in_the_crystal_Å": 6.04, "shortest_contact_between_layers_Å": 3.92}, "structure": {"free_layer": {"layer_group_in_its_standard_setting": "c2/m11", "cell": {"a": 3.535, "b": 9.335, "gamma": 100.91}, "columns": ["element", "x", "y", "height_Å", "moment_within_its_sphere_μB"], "atoms": [["Y", 0.8901, 0.7803, -1.375, 0.01], ["Y", 0.221, 0.4421, -1.343, 0.16], ["Y", 0.5551, 0.1103, -1.326, 0.04], ["Y", 0.4449, 0.8897, 1.326, 0.04], ["Y", 0.779, 0.5579, 1.343, 0.16], ["Y", 0.1099, 0.2197, 1.375, 0.01], ["C", 0.3363, 0.6725, -0.029, -0.01], ["C", 0.6637, 0.3275, 0.029, -0.01], ["N", 0.0, 0.0, 0.0, 0.01]], "relaxed_in": "r²SCAN+rVV10"}, "bulk_crystal": {"cell": {"a": 15.839, "b": 3.57, "c": 7.308, "beta": 105.36}, "sites": [["Y", "4i", 0.1592, 0, 0.0962], ["Y", "4i", 0.1718, 0, 0.5676], ["Y", "4i", 0.4945, 0, 0.7684], ["C", "4i", 0.3358, 0, 0.6712], ["N", "2a", 0, 0, 0]], "relaxed_in": "r²SCAN+rVV10", "starting_structure": "a calculated one from the Alexandria database"}}, "ground_state": {"method": "r²SCAN+rVV10", "program": "dft", "energy_above_hull_meV_per_atom": 21, "magnetic_order": "ferromagnetic"}, "notes_on_the_results": {"notes": ["The shortest contact between the crystal's layers is Y–Y, which may be partly a chemical bond, unlike those in the van der Waals crystals of our tests.", "The remaining notes are on the crystal's structure and ground state.", "DFT often gives a metal weak moments that the real one lacks, so this one's may not be real."]}, "run_times": {"this_property": ["r²SCAN+rVV10 single point, 10 runs (9 atoms, spin-polarised): from 16 s (96 k-points, cell with vacuum) to 2.6 min (1,056 k-points) on 16 vCPUs, summing to 14 min.", "r²SCAN+rVV10 relaxation in a fixed cell, 4 runs (9 atoms, 96 k-points, spin-polarised, cell with vacuum): from 31 s to 35 s (both of those: 4 steps) on 16 vCPUs (AMD EPYC), summing to 2.2 min.", "r²SCAN+rVV10 single point with band energies (9 atoms, 96 k-points, bands at 114 k-points, spin-polarised, cell with vacuum): 41 s on 16 vCPUs (AMD EPYC).", "Together these used 4.4 vCPU-hours."]}}